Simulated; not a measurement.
{"formula": "InF", "space_group": "Pbcm", "property": "electric field gradients and quadrupole couplings", "method": {"name": "r²SCAN+rVV10", "program": "dft", "known_error": "In our tests on 74 crystals, 83 quadrupole couplings of various elements lay typically 10% from the measured ones, and within 25% four times in five, though small ones can be far off."}, "notes": ["The gradients are for atoms at rest. Vzz is the tensor's principal value of largest size. A coupling is the size of eQVzz/h, for the isotope's tabulated quadrupole moment Q (Stone, IAEA, INDC(NDS)-0833, 2021).", "Spin–orbit coupling is left out, which can move the gradients at and beside In. In our tests it moved some heavy elements' by next to nothing, and Bi's in Bi₂Se₃ by over half."], "caution": "The crystal's structure or ground state is in some doubt; see the notes after the results.", "structure": {"cell": {"a": 5.925, "b": 5.459, "c": 4.642}, "sites": [["In", "4d", 0.234, 0.0083, 0.25], ["F", "4d", 0.3887, 0.6107, 0.25]], "relaxed_in": "r²SCAN+rVV10", "starting_structure": "a calculated one, made by putting other elements into a structure from the Materials Project or the Crystallography Open Database and relaxing it with the learned potential PET-OMat"}, "values": {"sites": {"In": {"Vzz_1e21_V_per_m2": -10.4, "asymmetry": 0.12, "Vzz_axis": "at 37° to its shortest bond (to F)", "isotope": "115In", "quadrupole_coupling_size_MHz": 195, "highest_NQR_line_MHz": 32.4}, "F": {"Vzz_1e21_V_per_m2": 3.57, "asymmetry": 0.22}}}, "ground_state": {"method": "r²SCAN+rVV10", "program": "dft", "energy_above_hull_meV_per_atom": 36, "magnetic_order": "none"}, "notes_on_the_results": {"notes": ["Among the atoms of In, Vzz lies along 2 different directions.", "By Löwdin's projections, In's p orbital along the axis of Vzz holds 0.40 electrons, and the two across it 0.29 each on average. These counts move charge from anions to cations, so they compare only between sites with like neighbours, and to about 0.03 electron. In our tests an imbalance of under 0.2 electron followed the gradient poorly.", "The remaining notes are on the crystal's structure and ground state.", "At its size, the gap in r²SCAN+rVV10 is typically 20 to 40% too narrow, by our tests, and can be under half the real one."]}, "run_times": {"this_property": ["r²SCAN+rVV10 single point with electric field gradients (8 atoms, 240 k-points): 17 s on 4 vCPUs (Intel Xeon).", "r²SCAN+rVV10 single point (8 atoms, 240 k-points): 30 s on 4 vCPUs (Intel Xeon).", "Together these used 3.1 vCPU-minutes."]}}